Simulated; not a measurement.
{"formula": "C5H10Cl4N3O2P3", "space_group": "P-1", "property": "Bader charges", "method": {"name": "r²SCAN+rVV10, with Bader's analysis of the density", "program": "our DFT code", "known_error": "In our tests on over 100 crystals, our DFT code's and VASP's mean charges of an element differed by 0.01 e in the median, and by about 0.3 e at most, in perchlorates, where our DFT code's match a calculation with all the electrons."}, "notes": ["Sites are numbered by element in the order of the structure's list, and are given only where an element's atoms differ by 0.05 e or more.", "A Bader charge is not an oxidation state: in a salt it's usually smaller, and in an alloy it also counts how the atoms share the space.", "Our own script averages the atoms' charges, and gives any maximum of the density on a bond between two like atoms of a non-metal or metalloid to those atoms.", "The remaining notes are on the crystal's structure and ground state.", "In a crystal of molecules, the gap in r²SCAN+rVV10 was typically 35 to 45% narrower than by G₀W₀ in our tests."], "structure": {"cell": {"a": 7.813, "b": 9.642, "c": 10.524, "alpha": 70.58, "beta": 71.04, "gamma": 73.28}, "sites": [["C", "2i", 0.0804, 0.1621, 0.2785], ["C", "2i", 0.2835, 0.1119, 0.2814], ["C", "2i", 0.3, 0.9758, 0.4062], ["C", "2i", 0.3544, 0.2379, 0.2934], ["C", "2i", 0.3941, 0.0646, 0.1484], ["H", "2i", -0.0026, 0.1962, 0.3729], ["H", "2i", 0.027, 0.0728, 0.2707], ["H", "2i", 0.062, 0.2594, 0.1903], ["H", "2i", 0.2377, 0.0077, 0.504], ["H", "2i", 0.2354, 0.8896, 0.4049], ["H", "2i", 0.2756, 0.2702, 0.3895], ["H", "2i", 0.3399, 0.3369, 0.206], ["H", "2i", 0.3395, 0.9791, 0.1353], ["H", "2i", 0.3957, 0.16, 0.0566], ["H", "2i", 0.4995, 0.2029, 0.295], ["P", "2i", 0.0129, 0.2934, 0.7512], ["P", "2i", 0.2751, 0.4242, 0.7625], ["P", "2i", 0.3726, 0.1363, 0.7261], ["O", "2i", 0.4122, 0.9955, 0.8501], ["O", "2i", 0.5079, 0.0922, 0.5916], ["N", "2i", 0.0692, 0.4345, 0.7609], ["N", "2i", 0.1684, 0.1555, 0.716], ["N", "2i", 0.422, 0.2773, 0.7452], ["Cl", "2i", 0.1393, 0.6346, 0.3876], ["Cl", "2i", 0.1726, 0.7821, 0.071], ["Cl", "2i", 0.2655, 0.471, 0.9382], ["Cl", "2i", 0.3676, 0.6034, 0.6195]], "relaxed_in": "r²SCAN+rVV10", "starting_structure": "a measured one from the Crystallography Open Database"}, "values": {"mean_charges_e": {"C": 0.17, "H": 0.04, "P": 3.48, "O": -1.37, "N": -2.14, "Cl": -0.62}, "charges_of_unlike_sites_e": {"C1": -0.04, "C2": 0.08, "C3": 0.41, "C4": -0.02, "C5": 0.4, "H1": 0.02, "H2": 0.02, "H3": 0.03, "H4": 0.07, "H5": 0.04, "H6": 0.02, "H7": 0.01, "H8": 0.06, "H9": 0.07, "H10": 0.03, "P1": 3.34, "P2": 3.34, "P3": 3.76}, "mean_basin_volumes_Å3": {"C": 8.1, "H": 6.9, "P": 4.2, "O": 14.3, "N": 19.6, "Cl": 31.5}}, "ground_state": {"method": "r²SCAN+rVV10", "program": "our DFT code", "energy_above_hull_meV_per_atom": 175, "magnetic_order": "none"}, "notes_on_the_results": {"notes": ["The basins leave out 3% of the cell, where the density is under 0.001 electrons per bohr³."]}, "run_times": {"this_property": ["Our DFT code, r²SCAN+rVV10 single point with Bader charges (54 atoms, 60 k-points): 34 s on 16 vCPUs (AMD EPYC)."]}}